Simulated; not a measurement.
{"formula": "TiFe2Al5", "space_group": "I4/mmm", "property": "Bader charges", "method": {"name": "r²SCAN, with Bader's analysis of the density", "program": "our DFT code", "known_error": "In our tests on over 100 crystals, our DFT code's and VASP's mean charges of an element differed by 0.01 e in the median, and by about 0.3 e at most, in perchlorates, where our DFT code's match a calculation with all the electrons."}, "notes": ["Sites are numbered by element in the order of the structure's list, and are given only where an element's atoms differ by 0.05 e or more.", "A Bader charge is not an oxidation state: in a salt it's usually smaller, and in an alloy it also counts how the atoms share the space.", "Our own script averages the atoms' charges, and gives any maximum of the density on a bond between two like atoms of a non-metal or metalloid to those atoms.", "Electrons between the atoms, as in an electride, count as an atom's unless the density has a maximum there.", "The remaining notes are on the crystal's structure and ground state.", "r²SCAN puts the magnetic metals Cr, Fe and Co too low in energy beside many of their compounds, so one that has been made can seem unstable, most of all where that element is among its competing phases.", "r²SCAN can give a metal moments that are too large, or that the real one lacks, and can choose the wrong order."], "structure": {"cell": {"a": 3.843, "c": 15.294}, "sites": [["Ti", "2a", 0, 0, 0], ["Fe", "4e", 0, 0, 0.2471], ["Al", "2b", 0, 0, 0.5], ["Al", "8g", 0, 0.5, 0.1352]], "relaxed_in": "r²SCAN", "starting_structure": "a calculated one from the Alexandria database"}, "values": {"mean_charges_e": {"Ti": 0.86, "Fe": -1.08, "Al": 0.26}, "charges_of_unlike_sites_e": {"Al1": -0.32, "Al2": 0.41}, "mean_basin_volumes_Å3": {"Ti": 12.1, "Fe": 16.8, "Al": 13.4}}, "ground_state": {"method": "r²SCAN", "program": "our DFT code", "energy_above_hull_meV_per_atom": 22, "magnetic_order": "ferromagnetic"}, "run_times": {"this_property": ["Our DFT code, r²SCAN single point with Bader charges (8 atoms, 1,152 k-points, spin-polarised): 23 s on 16 vCPUs (AMD EPYC)."]}}